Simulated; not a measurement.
{"formula": "Hf2Pd3Au", "space_group": "P4mm", "property": "Mössbauer parameters", "of": {"nucleus": "197Au"}, "method": {"name": "r²SCAN", "program": "dft", "known_error": "Those of linear gold(I) were 11 to 38% too small, and those of square-planar gold(III) up to 1.9 mm/s off, most of all where the measured one is near zero."}, "notes": ["Spin–orbit coupling is left out, which can move the gradients at and beside Hf and Au. In our tests it moved some heavy elements' by next to nothing, and Bi's in Bi₂Se₃ by over half.", "The line was fitted to shifts from −1.47 to +2.45 mm/s, so one outside that range may be further off."], "structure": {"cell": {"a": 3.45, "c": 8.66}, "sites": [["Hf", "1a", 0, 0, 0], ["Hf", "1b", 0.5, 0.5, 0.488], ["Pd", "1a", 0, 0, 0.3294], ["Pd", "1a", 0, 0, 0.6527], ["Pd", "1b", 0.5, 0.5, 0.1533], ["Au", "1b", 0.5, 0.5, 0.8269]], "relaxed_in": "r²SCAN", "starting_structure": "a calculated one from the Open Quantum Materials Database"}, "values": {"sites": {"Au": {"isomer_shift_mm_per_s": null, "quadrupole_splitting_mm_per_s": -2.16, "Vzz_1e21_V_per_m2": -20.3, "asymmetry": 0, "Vzz_axis": "along c (along its bonds to Hf and Pd)"}}}, "ground_state": {"method": "r²SCAN", "program": "dft", "energy_above_hull_meV_per_atom": 0, "magnetic_order": "none"}, "notes_on_the_results": {"notes": ["The parameters are for atoms at rest. Velocities are for the γ ray of 77.3 keV. The splitting has the sign of eQVzz, for the ground level's tabulated quadrupole moment Q of +547 mb (Stone, IAEA, INDC(NDS)-0833, 2021).", "At Au the isomer shift comes out as +4.76 mm/s.", "By Löwdin's projections in the DFT code, Au's d orbitals hold 9.55 electrons, and dxy + dx²−y² − (dxz + dyz)/2 − dz² is +0.03, with z along the axis of Vzz. These counts move charge from anions to cations, so they compare only between sites with like neighbours, and to about 0.03 electron. A positive imbalance makes Vzz more positive, but uneven p orbitals, which aren't counted, often outweigh it.", "The isomer shift is against a source in Pt, from the density at the nucleus by a straight line that is fitted to the measured shifts of 12 sites. It misses those by nearly a fifth of their range, so the shift isn't given as a value."]}, "run_times": {"this_property": ["r²SCAN single point with electric field gradients (6 atoms, 3,888 k-points): 3.3 min on 4 vCPUs (Intel Xeon).", "r²SCAN single point with electric field gradients on a coarser k-mesh as a check (6 atoms, 1,690 k-points): 72 s on 4 vCPUs (Intel Xeon).", "r²SCAN single point (6 atoms, 784 k-points): 31 s on 4 vCPUs (AMD EPYC).", "Together these used 20 vCPU-minutes."]}}